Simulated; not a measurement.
{"property": "formation energy and charge levels of a defect in a 2D semiconductor or insulator", "host": "monolayer InSe (GaSe type)", "formula": "InSe", "defect": "Ni on a site of In", "symbol": "Ni_In", "series": ["Atoms on a site of In, in monolayer InSe, with what is put in changing", "Monolayers with Ni on the site of a cation, with the host changing"], "method": "Plane-wave PAW DFT in our DFT code, on a free-standing monolayer that repeats only in its plane, with no symmetry and no vibrations. r²SCAN+rVV10 made 85 rough relaxations in a cell of 36 sites at one k-point, from different sites, remade bonds, random moves and net spins, and from the lowest neutral shapes among 120 relaxations in a learned potential. The search had no starts from the learned potential PET-MAD. In 3,051 other cases its starts gave a neutral form over 0.1 eV (4% of a typical gap) below the other first starts' in 1.0%, and such a form of another defect in 2.4%. That test covered only neutral states. r²SCAN+rVV10 relaxed the lowest few at each charge in the main cell of 144 sites at Γ, and HSE06, which has no dispersion here, relaxed the lowest few of those, and each charge's shape at the next. r²SCAN+rVV10 also tried HSE06's lowest. rev-vdW-DF2 relaxed only r²SCAN+rVV10's lowest, or failing that HSE06's. Each of these three functionals has its own lattice, which is held. Forces were brought under 0.025 eV/Å. The charges from −2 to +2 were tried. The screened hybrid is a single point on HSE06's structure. It is r²SCAN with a share of exact exchange that follows the sheet's calculated screening, from 14% at short range to 100% at long range. Spin–orbit coupling is only in the values that name it, which are single points with any moment along the normal. Each listed charge's lowest state in the main cell was tested by our DFT code's search for lower electronic states. A charged cell is corrected to a lone defect by our own form of the dielectric-slab correction (after Komsa and others, Phys. Rev. X 4, 031044), with r²SCAN+rVV10's static polarisabilities and the far atoms' potentials.", "lab_check_and_known_error": "This kind missed its lab check for levels, sites and ionisation energies, and passed it for the type of doping. The levels were measured by tunnelling in Mo and W dichalcogenides on substrates, while these sheets are free, and are themselves uncertain by 0.1 to 0.35 eV. With spin–orbit shifts added, HSE06's one-electron levels missed 21 measured depths by 0.30 eV on average (14% of the gap, against a mark of 10%), mostly by being shallower, and ordered 87% of clearly different pairs rightly. Its charge transition levels missed 12 by 0.29 eV (15%), the screened hybrid's by 0.27 (14%), and both ordered only 55% rightly. HSE06 had the measured type of doping in 24 of 26 cases, and the site, shape or spin in 10 of 14, some of them measured on thicker crystals, and two hosts' ionisation energies missed by 3% on average. Before doubtful measurements were set aside those were 25 of 29, 10 of 15 and, for three hosts, 6%. No formation energy was checked against a measurement. In r²SCAN+rVV10, and mostly in Mo and W dichalcogenides, a cell about twice as large moved formation energies and levels by 0.02 eV on average (under 1% of the mean energy or gap), though a shallow carrier's can move by 0.2. In that functional VASP repeated 49 formation energies to 0.02 eV on average (0.7% of their mean size), and 99 levels to under 0.01 eV (0.3% of the gap). In 59 cases from across this kind, a search with three times the starts found an HSE06 state that was over 0.1 eV lower (4% of a typical gap) at 10 of 195 charges, by up to 0.85 eV, though at none in a Mo or W dichalcogenide.", "definitions": "A defect counts as named while its guests stay near their sites and no other atom leaves its own by most of a bond. Other defects of the same atoms, such as swaps, weren't searched in full. Charge transition levels are thermodynamic, between the lowest shapes and spins found at each charge, and include the weakly screened energy of charging a sheet in vacuum. Of the band gaps, only the screened hybrid's and G₀W₀'s have that energy too, so a level just beyond another method's edge (a negative depth) can be inside a free sheet's gap. The screened hybrid's depths can be a few tenths of an eV too large, as its gap is mostly wider than G₀W₀'s and lacks spin–orbit coupling. A substrate or a dielectric would narrow the gap, and make donors and acceptors shallower. A carrier spreads over the cell if its mean weight on the outer half of the atoms is over 60% of that on all. A charge that is only such a carrier isn't counted, and a method that doesn't hold a charge has no value for its levels. A defect that is positive at mid-gap acts as a donor, and one that is negative as an acceptor, while a neutral one may still be a deep trap. There two charges are given where a level lies within 0.1 eV, and a neutral defect's spread carrier counts as given up. The screening length is 2π times the in-plane polarisability. One-electron levels are Kohn–Sham eigenvalues above that method's valence band, aligned by the far atoms with no charge correction. They're among the ten bands on either side of the last filled one, less those that spread over the cell. Without spin or spin–orbit coupling each holds two electrons. HSE06's solid reservoirs have r²SCAN+rVV10's cells, which are scaled to its own minimum unless they hold layers, chains or molecules. In a limit that is rich in one of the host's elements, the monolayer sets the other's, and no further compound is considered. A method in which the monolayer is unstable against its elements has no such limits. Heights count from the bent sheet, and nearest atoms are in Å from the defect's middle, with z along the normal. Moments are Hirshfeld's. A small v is a vacancy.", "notes": ["The functionals differ over magnetic metals, and HSE06 suits them least, so formation energies from metallic Ni are less sure, though the levels don't rest on that. In HSE06, r²SCAN+rVV10 and rev-vdW-DF2 that metal has 0.9, 0.7 and 0.6 μB, and a cohesion of 3.4, 4.8 and 4.9 eV an atom.", "Ni_In(+1) is counted, in r²SCAN+rVV10 and the runs that start from it, with another shape. There: One Ni lies 0.15 Å outwards from a site of In, with 3 Se at 2.30 Å and 1 In at 2.70 Å.", "At the charge +2, HSE06 didn't hold a further hole at the defect.", "In HSE06 the level to the charge -2 lies well inside the conduction band, and isn't listed."], "host_values": {"lattice_constants_Å": {"HSE06": [4.039], "r²SCAN+rVV10": [4.007], "rev-vdW-DF2": [4.049]}, "bonds_in_HSE06_Å": {"In–Se": [2.65], "In–In": [2.8]}, "band_gap_eV": {"HSE06": 2.27, "screened hybrid": 3.18, "r²SCAN+rVV10": 2.07, "rev-vdW-DF2": 1.46, "r²SCAN+rVV10 with spin–orbit coupling": 2.05, "G₀W₀ from r²SCAN, on HSE06's structure": 3.02}, "valence_band_from_the_vacuum_eV": {"HSE06": -6.43, "screened hybrid": -6.95, "r²SCAN+rVV10": -6.27, "rev-vdW-DF2": -6.16, "r²SCAN+rVV10 with spin–orbit coupling": -6.24}, "static_screening_length_in_r²SCAN+rVV10_Å": 40.1, "carriers_trapped_by_the_perfect_sheet": {"about": "In the same cells and methods, the sheet with no defect was searched for a pair of holes or of electrons that traps itself, from joined atoms and broken bonds, and in HSE06 for a single carrier, from a few distortions. A positive depth means that they are lower trapped than in the band, and a negative one that the state is metastable. No barrier to trapping was calculated, and none of this was checked against a measurement.", "states": [{"carriers": "a hole", "structure_in_HSE06": "No bond is made or broken. The largest moment is 0.09 μB, on Se.", "transition": "(+1/0)", "above_the_valence_band_eV": {"HSE06": -0.24, "screened hybrid": 0.2}}, {"carriers": "two holes", "structure_in_HSE06": "One In lies 1.09 Å outwards from a site of In, with 3 Se at 2.52 Å. One In lies 1.09 Å outwards from a site of In, with 3 Se at 2.52 Å. Those two sites are 2.80 Å apart, one above the other.", "transition": "(+2/0)", "above_the_valence_band_eV": {"HSE06": -0.41, "screened hybrid": -0.05, "r²SCAN+rVV10": -0.74}}]}, "formation_energy_eV_per_formula_unit": {"HSE06": -1.29, "r²SCAN+rVV10": -1.2, "rev-vdW-DF2": -0.89}}, "formation_energy_when_neutral_eV": {"from fcc Ni and solid In (I4/mmm)": {"HSE06": 1.39, "r²SCAN+rVV10": 1.91, "rev-vdW-DF2": 1.81}, "on the two limits": "They are lower bounds, since a guest's own compounds with the host's elements may form first, which can raise them by several eV.", "In-rich, with Ni from fcc Ni": {"HSE06": 1.39, "r²SCAN+rVV10": 1.91, "rev-vdW-DF2": 1.81}, "Se-rich, with Ni from fcc Ni": {"HSE06": 0.1, "r²SCAN+rVV10": 0.71, "rev-vdW-DF2": 0.92}}, "charge_with_the_Fermi_level_at_mid_gap": {"HSE06": "0", "screened hybrid": "0", "r²SCAN+rVV10": "0", "rev-vdW-DF2": "0"}, "charges_stable_within_the_gap": {"HSE06": [1, 0, -1], "screened hybrid": [1, 0, -1]}, "charge_transition_levels": [{"transition": "(+1/0)", "caution": "Some of these results are doubtful; see the notes after them.", "from_the_vacuum_eV": {"HSE06": -6.06, "screened hybrid": -6.28, "r²SCAN+rVV10": -6.34, "rev-vdW-DF2": -6.24, "r²SCAN+rVV10 with spin–orbit coupling": -6.33}, "above_the_valence_band_eV": {"HSE06": 0.38, "screened hybrid": 0.66, "r²SCAN+rVV10": -0.07, "rev-vdW-DF2": -0.09, "r²SCAN+rVV10 with spin–orbit coupling": -0.09}, "below_the_conduction_band_eV": {"HSE06": 1.89, "screened hybrid": 2.52, "r²SCAN+rVV10": 2.14, "rev-vdW-DF2": 1.55, "r²SCAN+rVV10 with spin–orbit coupling": 2.14}, "notes_on_the_results": {"caution": ["At the charge +1, r²SCAN+rVV10 has another shape or spin than HSE06, and rev-vdW-DF2 starts from that."]}}, {"transition": "(0/-1)", "from_the_vacuum_eV": {"HSE06": -5.08, "screened hybrid": -5.14, "r²SCAN+rVV10": -4.95, "rev-vdW-DF2": -4.86, "r²SCAN+rVV10 with spin–orbit coupling": -4.94}, "above_the_valence_band_eV": {"HSE06": 1.35, "screened hybrid": 1.81, "r²SCAN+rVV10": 1.32, "rev-vdW-DF2": 1.3, "r²SCAN+rVV10 with spin–orbit coupling": 1.3}, "below_the_conduction_band_eV": {"HSE06": 0.92, "screened hybrid": 1.37, "r²SCAN+rVV10": 0.75, "rev-vdW-DF2": 0.16, "r²SCAN+rVV10 with spin–orbit coupling": 0.75}}], "agreement_of_the_methods": "HSE06, r²SCAN+rVV10 and rev-vdW-DF2 agree on the sign of the formation energy from the elements, and span 0.52 eV, or 27% of the largest. HSE06, screened hybrid, r²SCAN+rVV10 and rev-vdW-DF2 agree on its charge at mid-gap. From the vacuum, the 4 functionals' (+1/0) levels span 0.28 eV, or 12% of HSE06's gap. From the vacuum, the 4 functionals' (0/-1) levels span 0.28 eV, or 12% of HSE06's gap.", "states": [{"charge": 1, "method": "HSE06", "net_spin_μB": 2, "structure": "One Ni lies 0.63 Å outwards from a site of In, with 3 Se at 2.36 Å. From it, that site's other neighbours are 1 In at 4.39 Å.", "largest_moments_μB": ["Ni 1.62", "Se 0.08", "Se 0.08", "Se 0.08"], "Bader_charges_e": ["Ni +0.71"], "one_electron_levels_in_the_gap_eV": {"HSE06": ["2.11: up, empty, 56% on Se, 41% on In", "1.64 (×2): down, empty, 73% on Ni, 19% on Se, 8% on In", "2.12: down, empty, 56% on Se, 42% on In"], "r²SCAN+rVV10 with spin–orbit coupling": ["0.42 (×2): empty", "0.70: empty", "0.84: empty"]}, "charge_correction_eV": 0.69, "nearest_atoms": ["Ni 0.00 0.00 1.94", "Se 0.00 2.26 2.62", "Se 1.96 -1.13 2.62", "Se -1.96 -1.13 2.61", "In 0.00 0.00 -2.45", "In -4.02 0.02 1.42", "In -1.99 -3.50 1.42", "In -2.03 3.47 1.42", "In 1.99 -3.50 1.42", "In 4.02 0.02 1.42", "In 2.03 3.47 1.42"], "next_states_found": [{"higher_by_eV": {"HSE06": 0.61}, "net_spin_μB": 0, "structure": "One Se lies 0.24 Å inwards and 1.35 Å sideways from a site of In, with 1 Ni at 2.28 Å and 3 In at 2.69 and 2.99 (×2) Å. From it, that site's other neighbours are 2 Se at 3.66 Å. One Ni lies 0.87 Å outwards and 0.58 Å sideways from a site of In, with 3 Se at 2.26 (×2) and 2.28 Å. A site of Se is empty, and around it In–In is 4.38 Å, against 4.04 Å in the perfect sheet. Those two sites are 2.65 Å apart. The sheet bends by 0.2 Å across the cell."}]}, {"charge": 0, "method": "HSE06", "net_spin_μB": 1, "structure": "One Ni lies 0.28 Å outwards and 0.14 Å sideways from a site of In, with 3 Se at 2.37 Å and 1 In at 2.69 Å.", "largest_moments_μB": ["Ni 1.24", "In -0.14", "Se -0.06", "Se -0.06"], "Bader_charges_e": ["Ni +0.45"], "one_electron_levels_in_the_gap_eV": {"HSE06": ["0.03 (×2): up, filled, 65% on Se, 34% on In", "1.38: up, empty, 54% on Se, 34% on In, 13% on Ni", "0.03 (×2): down, filled, 65% on Se, 34% on In", "1.97: down, empty, 43% on Ni, 35% on Se, 23% on In"], "r²SCAN+rVV10 with spin–orbit coupling": ["0.03 (×2): filled", "0.07 (×2): filled", "0.13: filled", "1.11: empty", "1.35: empty", "1.47: empty"]}, "nearest_atoms": ["Ni 0.00 0.00 1.74", "In 0.02 0.17 -0.94", "Se 0.01 2.31 2.33", "Se 2.05 -0.97 2.43", "Se -2.04 -0.97 2.46", "In -2.02 -3.40 1.45", "In 2.04 -3.40 1.44", "In -2.07 3.62 1.41", "In 2.09 3.62 1.41"], "next_states_found": [{"higher_by_eV": {"HSE06": 0.21}, "net_spin_μB": 3, "structure": "One Ni lies 0.13 Å outwards from a site of In, with 3 Se at 2.40 Å and 1 In at 2.89 Å."}, {"higher_by_eV": {"HSE06": 0.42}, "net_spin_μB": 1, "structure": "One Ni lies 0.77 Å outwards and 0.12 Å sideways from a site of In, with 3 Se at 2.36 (×2) and 2.40 Å. From it, that site's other neighbours are 1 In at 4.36 Å."}]}, {"charge": -1, "method": "HSE06", "net_spin_μB": 2, "structure": "One Ni lies 0.27 Å outwards and 0.10 Å sideways from a site of In, with 3 Se at 2.45 Å and 1 In at 2.65 Å.", "largest_moments_μB": ["Ni 1.51", "In 0.10", "Se 0.08", "Se 0.06", "Se 0.06"], "Bader_charges_e": ["Ni +0.55"], "one_electron_levels_in_the_gap_eV": {"HSE06": ["0.13 (×2): up, filled, 65% on Se, 35% on In", "0.71: up, filled, 58% on Se, 31% on In, 11% on Ni", "0.06: down, filled, 61% on Se, 30% on In, 9% on Ni", "0.13: down, filled, 64% on Se, 35% on In", "0.16: down, filled, 64% on Se, 35% on In"], "r²SCAN+rVV10 with spin–orbit coupling": ["0.06: filled", "0.12 (×2): filled", "0.15 (×2): filled", "0.20: filled", "0.41: filled", "0.84: filled", "1.78: empty", "1.82: empty"]}, "charge_correction_eV": 0.68, "nearest_atoms": ["Ni 0.00 0.00 1.73", "In 0.03 0.10 -0.92", "Se 2.05 -1.00 2.60", "Se -2.03 -1.03 2.64", "Se 0.03 2.30 2.57", "In -2.00 -3.35 1.42", "In 2.04 -3.34 1.42", "In -1.97 3.53 1.42", "In 2.02 3.54 1.42", "In -4.02 0.10 1.40", "In 4.07 0.11 1.39"]}], "lowest_neutral_shapes_of_the_search": [{"method": "r²SCAN+rVV10, roughly, in the small cell", "above_the_lowest_eV": 0.0, "net_spin_μB": 1, "structure": "One Ni lies 0.27 Å outwards and 0.09 Å sideways from a site of In, with 3 Se at 2.30 and 2.33 (×2) Å and 1 In at 2.58 Å."}, {"method": "r²SCAN+rVV10, roughly, in the small cell", "above_the_lowest_eV": 0.44, "net_spin_μB": 3, "structure": "One Ni lies 0.10 Å outwards and 0.05 Å sideways from a site of In, with 3 Se at 2.37 Å and 1 In at 2.69 Å."}], "run_times": ["r²SCAN+rVV10 single point in our DFT code (36 atoms): 12 s on 4 vCPUs (AMD EPYC).", "r²SCAN+rVV10 rough relaxations of the search, up to eight in turn, in our DFT code, 21 runs (36 atoms): 46 to 2,145 s each on 4 vCPUs (AMD EPYC 9755).", "relaxations with a learned potential, and not DFT (36 atoms): 7 s on one shared H100.", "r²SCAN+rVV10 single point in our DFT code, 6 runs (144 atoms): 79 to 496 s each on 16 vCPUs (AMD EPYC, AMD EPYC 9755).", "r²SCAN+rVV10 relaxation in our DFT code, 10 runs (144 atoms): 280 to 1,350 s each on 16 vCPUs (AMD EPYC 9755, Intel Xeon 6975P-C, Intel Xeon Platinum 8375C, Intel Xeon Platinum 8488C).", "HSE06 single point in our DFT code (144 atoms): 15 s on one H200.", "HSE06 relaxation in our DFT code, 16 runs (144 atoms): 39 to 70 s each on one H100.", "r²SCAN+rVV10 relaxation in our DFT code, in which at least one calculation stopped for want of memory, 2 runs (144 atoms): 740 to 903 s each on 16 vCPUs (AMD EPYC 9755).", "r²SCAN+rVV10 relaxation in our DFT code, 2 runs (144 atoms): 23 to 24 s each on one H100.", "HSE06 search for a lower electronic state in our DFT code, 5 runs (144 atoms): 71 to 318 s each on one H100.", "r²SCAN+rVV10 search for a lower electronic state in our DFT code, 3 runs (144 atoms): 1,390 to 1,612 s each on 16 vCPUs (AMD EPYC 9755).", "screened hybrid single point in our DFT code (144 atoms): 53 s on one H200.", "screened hybrid single point with a search for a lower electronic state in our DFT code, 4 runs (144 atoms): 219 to 359 s each on one H100.", "rev-vdW-DF2 single point in our DFT code (144 atoms): 48 s on 16 vCPUs (AMD EPYC).", "rev-vdW-DF2 relaxation with a search for a lower electronic state in our DFT code, 4 runs (144 atoms): 744 to 1,320 s each on 16 vCPUs (AMD EPYC 9755).", "r²SCAN+rVV10 spin–orbit single point in our DFT code (144 atoms): 18 s on one H200.", "r²SCAN+rVV10 spin–orbit single point with a search for a lower electronic state in our DFT code, 4 runs (144 atoms): 66 to 92 s each on one H100.", "r²SCAN+rVV10 search for a lower electronic state in our DFT code, in which at least one calculation stopped for want of memory (144 atoms): 1,770 s on 16 vCPUs (AMD EPYC 9755).", "r²SCAN+rVV10 search for a lower electronic state in our DFT code (144 atoms): 47 s on one H100."]}